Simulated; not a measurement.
{"formula": "Mg3AsN", "space_group": "R-3c", "property": "spin–orbit splittings at the band edges", "method": {"name": "r²SCAN with spin–orbit coupling", "program": "dft", "known_error": "In our tests on 11 semiconductors with no atom heavier than tellurium, r²SCAN's split-off energies were typically 5% under the measured ones (in Carrier and Wei, arXiv:cond-mat/0403409), while its gaps are usually too narrow, and its spin splittings have had only one test against measurement (Sakano et al., arXiv:1205.3005)."}, "notes": ["The bands, and so the gap, were made self-consistent with spin–orbit coupling, with no atom moved.", "The crystal has an inversion, which with time reversal keeps every level twofold, so no band's spins are split.", "The remaining notes are on the crystal's structure and ground state.", "The gap in r²SCAN is typically 20 to 30% too narrow, by our tests."], "values": {"r²SCAN_gap_without_the_coupling_eV": 2.05, "r²SCAN_gap_with_the_coupling_eV": 2.0, "valence_top_at": "Γ", "conduction_bottom_at": "Γ", "valence_split_off_energy_eV": 0.2, "valence_spin_splitting_meV": 0, "valence_spin_splitting_coefficient_α_eV_Å": 0, "conduction_spin_splitting_meV": 0, "conduction_spin_splitting_coefficient_α_eV_Å": 0}, "structure": {"cell": {"a": 5.955, "c": 14.539}, "sites": [["Mg", "18e", 0.4728, 0, 0.25], ["As", "6a", 0, 0, 0.25], ["N", "6b", 0, 0, 0]], "relaxed_in": "r²SCAN", "starting_structure": "a calculated one from the Alexandria database"}, "ground_state": {"method": "r²SCAN", "program": "dft", "energy_above_hull_meV_per_atom": 0, "magnetic_order": "none"}, "notes_on_the_results": {"notes": ["Without the coupling, the valence edge at Γ has three levels within 59 meV. With it, the second pair of levels there lies 43 meV lower than the first, and the third 228 meV lower. That fits one threefold level which the crystal field has split, with a split-off energy of 201 meV, though the levels' orbitals weren't examined.", "Without the coupling, the conduction edge at Γ has three levels within 158 meV. With it, the second pair of levels there lies under 1 meV higher than the first, and the third 159 meV higher. The closest fit to one threefold level has a split-off energy of under 1 meV. That doesn't count as a value, since unrelated levels can fit so small an energy by chance."]}, "run_times": {"this_property": ["r²SCAN+SOC single point with band energies (10 atoms, 4×4×4 k-mesh, with a search for the band edges over many further k-points): 6 s on 16 vCPUs (AMD EPYC)."]}}